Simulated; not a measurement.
{"conductor": "Ru (hcp)", "boundary": "(11-22)[1-100] symmetric tilt boundary", "disorientation_deg": 65, "guest": "Mg", "series": ["The resistance that guests add to the (11-22)[1-100] symmetric tilt boundary of Ru (hcp)", "The resistance that Mg adds to conductors' grain boundaries"], "method": "Landauer transmission at zero bias between two semi-infinite perfect crystals, from plane-wave PAW DFT in our DFT code, in r²SCAN, PBEsol and LAK (the meta-GGA of Lebeda, Aschebrock and Kümmel), all on one structure. The junction's potential comes from a slab of 86 atoms, with about 15 Å or more of each crystal, k-points that span 38 Å or more, a Gaussian smearing of 0.1 eV and no search for lower electronic states. Each crystal's potential comes from a bulk run of its own. The plane waves fade out smoothly around 450 eV in r²SCAN, 360 eV in PBEsol and 570 eV in LAK. The conductance per area, G, is averaged over the electrons' energies at 300 K, with the atoms at rest, and is summed over 904 inequivalent k-points in r²SCAN, which the program refined. With G₁ and G₂ the perfect crystals' ballistic conductances, the specific resistance is 1/G − (1/G₁ + 1/G₂)/2, a formula that takes the arriving electrons' directions to be randomised. 1 fΩ m² is 10⁻¹⁵ Ω m². Those sizes and methods are of the cell with 4.23 guests per nm². The clean boundary has the same cutoffs, in its own repeat.", "structure_found_by": "The clean boundary is flat, ordered and at 0 K. 2,347 trials on interatomic potentials, ranked by the learned potential PET-MAD, proposed its forms. r²SCAN relaxed the best in a periodic bicrystal, whose boundaries are about 13 Å apart, and this is the lowest that ended soundly, or the simplest that ties with it. It was then set between two perfect crystals at r²SCAN's lattice, which were held at the offset of that bicrystal's grains, and r²SCAN relaxed the 20 Å between them again, in a slab with about 7 Å or more of each. At 1.06 guests per nm², a learned potential proposed the guest's sites, r²SCAN relaxed 4 of them, and the lowest sound one was taken. Each denser cell starts from that site in a smaller repeat, with no new search, so it needn't be the lowest form at its coverage, and whether it would form wasn't calculated. Every cell was relaxed as a bicrystal with guests at one of its two boundaries, whose grains could part and slide, and then between perfect crystals as the clean one was. The guests are an ordered array, and not a random one. The dilute guest had no moment over 0.1 μB, so no cell has spin.", "tests": "On 15 ordered grain boundaries in 11 conductors, 25 Å of each crystal in the slab changed the resistance by at most 0.5%. Relaxing a region about 10 Å thicker around each of those boundaries changed its resistance by at most 2%. As a second code, SIESTA with TBtrans repeated 200 of our smaller ordered boundaries in PBEsol, on the same structures and by the same formula. Of those, 95 had a guest, and 183 were drawn at random. It gave no result on 2 more. Our DFT code's whole resistance differed from SIESTA's by a median 1.3%, and by at most 20%. In seven null tests, in which the guest was the host's own atom in a shaken supercell, the resistance came within 1.5% of the clean boundary's, and our margin for a real change is twice that. Without the refined run, what the guests add in the main method moved by a median 0.2% of the clean boundary's resistance, and by at most 3%, in 51 cells of 19 cases. A null test at copper's coherent twin was then 3.6% off, so without that run the margin is 7% at a boundary that reflects under a tenth.", "lab_check": "We found no usable measurement of what a known amount of an impurity adds to a boundary's resistance. On elemental metals' clean boundaries this method missed its lab check, as in earlier studies, since real polycrystals resisted up to several times as much.", "the_dilute_site": {"about": "In r²SCAN, PBEsol and RPBE, on r²SCAN's structures, scaled to each method's lattice, at a fixed length and at 0 K. A negative energy favours the boundary over the guest's lowest site in the bulk. In 20 tests, twice the area moved such an energy by about 0.04 eV on average (3 to 6% of the mean size), and by 0.2 eV at most. The lab check above isn't of these energies.", "sort": "in place of Ru", "distance_from_the_boundary's_plane_A": 0.0}, "by_coverage": [{"guests_per_nm2": 1.06, "guests'_spacing_along_their_rows_and_between_those_A": [10.1, 9.3], "doubts": ["Some of these results are doubtful; see the notes after them."], "results": {"r²SCAN": {"specific_resistance_fOhm_m2": 0.487, "conductance_per_fOhm_m2": 0.9246, "perfect_crystal's_ballistic_conductance_per_fOhm_m2": 1.68, "percent_of_channels_reflected": 45.0, "program's_estimate_of_the_k_sum's_error_in_the_conductance_percent": 0.9}, "PBEsol": {"specific_resistance_fOhm_m2": 0.488, "conductance_per_fOhm_m2": 0.9208, "perfect_crystal's_ballistic_conductance_per_fOhm_m2": 1.67, "percent_of_channels_reflected": 44.9, "program's_estimate_of_the_k_sum's_error_in_the_conductance_percent": 0.9}, "LAK": {"specific_resistance_fOhm_m2": 0.489, "conductance_per_fOhm_m2": 0.9243, "perfect_crystal's_ballistic_conductance_per_fOhm_m2": 1.69, "percent_of_channels_reflected": 45.2, "program's_estimate_of_the_k_sum's_error_in_the_conductance_percent": 0.9}}, "clean_boundary's_specific_resistance_fOhm_m2": {"r²SCAN": 0.392, "PBEsol": 0.393, "LAK": 0.394}, "added_resistance_fOhm_m2": {"r²SCAN": 0.095, "PBEsol": 0.095, "LAK": 0.095}, "added_as_percent_of_the_clean": {"r²SCAN": 24, "PBEsol": 24, "LAK": 24}, "agreement": "All 3 methods with a value have it raise the resistance, by 24%.", "in_r²SCAN": {"guest's_neighbours_within_1.25_times_its_shortest_bonds_A": {"Ru": [2.67, 2.74, 2.74, 2.74, 2.74, 2.76, 2.76, 2.76, 2.76, 2.77, 2.8, 2.8]}, "widening_over_the_clean_boundary_A": 0.01, "grains'_slide_from_the_start_A": 0.0, "largest_change_in_a_distance_under_3.5_A_from_the_start_A": 0.01, "guest's_Bader_charge_e": 1.6}, "notes_on_the_results": {"doubts": ["In r²SCAN and PBEsol and LAK this cell or the clean one lacks the second, refined self-consistent run, so their difference is less sure."]}}, {"guests_per_nm2": 4.23, "guests'_spacing_along_their_rows_and_between_those_A": [4.7, 5.0], "doubts": ["Some of these results are doubtful; see the notes after them."], "results": {"r²SCAN": {"specific_resistance_fOhm_m2": 0.645, "conductance_per_fOhm_m2": 0.8065, "perfect_crystal's_ballistic_conductance_per_fOhm_m2": 1.68, "percent_of_channels_reflected": 52.0, "program's_estimate_of_the_k_sum's_error_in_the_conductance_percent": 0.8}, "PBEsol": {"specific_resistance_fOhm_m2": 0.648, "conductance_per_fOhm_m2": 0.8024, "perfect_crystal's_ballistic_conductance_per_fOhm_m2": 1.67, "percent_of_channels_reflected": 52.0, "program's_estimate_of_the_k_sum's_error_in_the_conductance_percent": 0.8}, "LAK": {"specific_resistance_fOhm_m2": 0.647, "conductance_per_fOhm_m2": 0.8064, "perfect_crystal's_ballistic_conductance_per_fOhm_m2": 1.69, "percent_of_channels_reflected": 52.2, "program's_estimate_of_the_k_sum's_error_in_the_conductance_percent": 0.8}}, "clean_boundary's_specific_resistance_fOhm_m2": {"r²SCAN": 0.392, "PBEsol": 0.393, "LAK": 0.394}, "added_resistance_fOhm_m2": {"r²SCAN": 0.253, "PBEsol": 0.255, "LAK": 0.253}, "added_as_percent_of_the_clean": {"r²SCAN": 65, "PBEsol": 65, "LAK": 64}, "agreement": "All 3 methods with a value have it raise the resistance, by 64% to 65%.", "in_r²SCAN": {"guest's_neighbours_within_1.25_times_its_shortest_bonds_A": {"Ru": [2.65, 2.68, 2.71, 2.71, 2.73, 2.74, 2.74, 2.74, 2.76, 2.76, 2.78, 2.78]}, "widening_over_the_clean_boundary_A": 0.04, "grains'_slide_from_the_start_A": 0.01, "largest_change_in_a_distance_under_3.5_A_from_the_start_A": 0.05, "guest's_Bader_charge_e": 1.59}, "notes_on_the_results": {"doubts": ["In r²SCAN and PBEsol and LAK this cell or the clean one lacks the second, refined self-consistent run, so their difference is less sure."]}}], "the_boundary": {"about": "In r²SCAN, for the clean boundary in the periodic bicrystal. A bond joins atoms within 3.24 Å. An atom is disturbed if its neighbours lie, as a root mean square, over a tenth of the shortest bond from their places in either grain.", "lattice_constants_A": [2.704, 2.704, 4.262], "energy_J_m2": 0.768, "excess_volume_A3_per_A2": 0.13, "repeat's_area_A2": 23.6, "the_boundary's_plane_is": "a mirror", "disturbed_atoms_per_nm2": 25.4, "net_bonds_missing_per_nm2": 8.5, "shortest_distances_A": {"bicrystal": {"Ru–Ru": 2.5}, "bulk": {"Ru–Ru": 2.64}}}, "structure_at_4.23_guests_per_nm2": {"guest's_place_among_the_atoms_between_counted_from_0": 17, "repeat_in_the_plane_A": [[4.6836, 0.0, 0.0], [0.0, 5.0477, 0.0]], "lower_crystal": {"fills_the_heights_below_A": 2.92, "vectors_A": [[4.6836, 0.0, 0.0], [0.0, 5.0477, 0.0], [-2.3418, 0.7243, 1.1417]], "atoms_A": [["Ru", 3.901, 3.427, 5.774], ["Ru", 5.463, 1.628, 6.916]]}, "atoms_between_A": [["Ru", 3.122, 4.506, 3.489], ["Ru", 3.901, 1.98, 3.487], ["Ru", 0.778, 0.184, 4.636], ["Ru", 1.56, 2.711, 4.635], ["Ru", 3.123, 0.912, 5.769], ["Ru", 3.9, 3.43, 5.776], ["Ru", 0.776, 1.622, 6.912], ["Ru", 1.56, 4.151, 6.912], ["Ru", 3.124, 2.358, 8.061], ["Ru", 3.904, 4.881, 8.062], ["Ru", 1.566, 0.564, 9.177], ["Ru", 0.779, 3.073, 9.209], ["Ru", 3.103, 3.817, 10.338], ["Ru", 3.921, 1.242, 10.358], ["Ru", 0.792, 4.527, 11.434], ["Ru", 1.582, 1.975, 11.46], ["Ru", 3.102, 0.128, 12.711], ["Mg", 3.953, 2.635, 12.711], ["Ru", 1.581, 1.973, 13.961], ["Ru", 0.791, 4.525, 13.988], ["Ru", 3.92, 1.24, 15.063], ["Ru", 3.103, 3.815, 15.084], ["Ru", 0.778, 3.071, 16.213], ["Ru", 1.565, 0.562, 16.244], ["Ru", 3.904, 4.879, 17.36], ["Ru", 3.123, 2.356, 17.361], ["Ru", 1.559, 4.15, 18.509], ["Ru", 0.775, 1.621, 18.51], ["Ru", 3.9, 3.429, 19.645], ["Ru", 3.122, 0.91, 19.653], ["Ru", 1.559, 2.709, 20.787], ["Ru", 0.777, 0.182, 20.785], ["Ru", 3.9, 1.978, 21.934], ["Ru", 3.121, 4.504, 21.933]], "upper_crystal": {"fills_the_heights_above_A": 22.502, "vectors_A": [[-4.6836, 0.0, 0.0], [0.0, -5.0477, 0.0], [2.3418, -0.7243, 1.1417]], "atoms_A": [["Ru", 5.462, 1.626, 18.506], ["Ru", 3.901, 3.425, 19.647]]}}, "run_times": ["r²SCAN relaxation between two leads, in our DFT code (58 atoms): 11 s on one H200.", "r²SCAN relaxation of a bicrystal and its third vector, in our DFT code, 2 runs (176 atoms): 48 to 204 s each on 32 vCPUs (AMD EPYC).", "r²SCAN relaxation between two leads, in our DFT code, 2 runs (58 to 232 atoms): 53 to 413 s each on 32 vCPUs (AMD EPYC, Intel Xeon).", "r²SCAN transmission in our DFT code (344 atoms): 639 s on one H100.", "PBEsol transmission in our DFT code, 2 runs (86 to 344 atoms): 49 to 581 s each on one H100.", "LAK transmission in our DFT code (344 atoms): 808 s on one H100.", "r²SCAN transmission in our DFT code, 2 runs (86 atoms): 382 to 1,121 s each on 32 vCPUs (Intel Xeon).", "LAK transmission in our DFT code, 2 runs (86 atoms): 782 to 953 s each on 32 vCPUs (AMD EPYC 9755, Intel Xeon).", "r²SCAN relaxation of a bicrystal and its third vector, in our DFT code, 2 runs (44 atoms): 20 to 104 s each on 16 vCPUs (AMD EPYC, Intel Xeon 6975P-C).", "PBEsol transmission in our DFT code (86 atoms): 594 s on 32 vCPUs (AMD EPYC)."]}